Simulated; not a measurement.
{"formula": "Ca3Ag4", "space_group": "R-3", "property": "relaxed structure and formation energy", "method": {"name": "r²SCAN", "program": "dft", "known_error": "On alloys and other crystals with few anions or none in our tests, it missed measured formation enthalpies by 0.05 eV per atom and volumes by 1.5% on average. Its competing phases and elements may have used any of our builds. Put on one zero, their energies agreed within 0.13 meV per atom in nine of ten, but about one magnetic run in fifty ended in another state."}, "notes": ["A learned potential took the relaxation's first steps, and DFT finished it. No distortion of lower symmetry was looked for, except any that an order of spins or orbitals brings, so the crystal may be unstable against one.", "The hull is built from a list of measured and predicted phases of these elements, in the same method. Most of those were relaxed by a learned potential and then loosely by DFT, which in a few left the potential's cell as it was.", "In our tests the cohesive energies of 22 transition metals missed by 0.4 eV per atom on average, and a compound carries its elements' errors in proportion.", "The states at the Fermi level are averaged over about 0.1 eV.", "A label such as Ag1 counts that element's sites, in the structure's order.", "The formation energy is relative to fcc Ca and fcc Ag.", "Our list of phases has no other structure of this formula, so none was compared."], "structure": {"cell": {"a": 14.088, "c": 5.949}, "sites": [["Ca", "18f", 0.0462, 0.2102, 0.2367], ["Ag", "3a", 0, 0, 0], ["Ag", "3b", 0, 0, 0.5], ["Ag", "18f", 0.0571, 0.2811, 0.7276]], "relaxed_in": "r²SCAN", "before_relaxation": {"source": "a calculated one, made by putting other elements into a structure from the Materials Project or the Crystallography Open Database and relaxing it with the learned potential PET-OMat", "space_group": "R-3", "cell": {"a": 14.077, "c": 6.151}, "sites": [["Ca", "18f", 0.0445, 0.2108, 0.2339], ["Ag", "3a", 0, 0, 0], ["Ag", "3b", 0, 0, 0.5], ["Ag", "18f", 0.0557, 0.2768, 0.7223]]}}, "values": {"formation_energy_eV_per_atom": -0.264, "energy_above_hull_meV_per_atom": 32, "cohesive_energy_eV_per_atom": 2.8, "band_gap_eV": 0.0, "states_at_fermi_level_per_eV_per_atom": 0.41, "unenhanced_sommerfeld_coefficient_mJ_per_K2_per_mol_of_atoms": 0.98, "density_g_per_cm3": 5.38, "volume_Å3_per_atom": 24.34, "magnetic_order": "none", "dimensions_of_bonding": 3, "is_polar": false, "nearest_neighbours_Å": {"Ag–Ag": 2.95, "Ca–Ag": 2.97}, "neighbours": {"Ca": "9 Ag at 2.97 to 3.43 Å and 1 Ca at 3.62 Å", "Ag1": "2 Ag at 2.97 Å and 6 Ca at 3.04 Å", "Ag2": "2 Ag at 2.97 Å and 6 Ca at 3.12 Å", "Ag3": "3 Ag (1 at 2.95 and 2 at 3.05 Å) and 7 Ca at 2.97 to 3.43 Å"}, "lowest_mixture_of_other_formulas": [{"formula": "CaAg", "space_group": "Pnma", "share_of_atoms": 0.571, "formation_energy_eV_per_atom": -0.308, "structure_is_by_analogy": true}, {"formula": "CaAg2", "space_group": "Imma", "share_of_atoms": 0.429, "formation_energy_eV_per_atom": -0.28, "structure_is_from": "the Materials Project"}], "energy_above_that_mixture_meV_per_atom": 32}, "notes_on_the_results": {"notes": ["The CaAg in the mixture lies 2 meV per atom below a measured form, which is in space group Cmcm (COD 1509163).", "The relaxed crystal is itself among the listed phases, one built by analogy with a form of Ca₃Au₄.", "No lower state came from starting with parallel spins."]}, "run_times": {"relaxation_and_ground_state": ["The learned potential PET-MAD, first guess at the structure, which DFT may not use (14 atoms): 10 s on 4 vCPUs (Intel Xeon).", "r²SCAN single point, 3 runs (14 atoms): from 9 s (32 k-points, spin-polarised) to 28 s (320 k-points) on 4 vCPUs, summing to 52 s.", "r²SCAN single point, 2 runs (14 atoms, 112 k-points, light settings): 5 s and 7 s (spin-polarised) on 16 vCPUs (AMD EPYC).", "r²SCAN relaxation (14 atoms, 128 k-points, 4 steps): 21 s on 4 vCPUs (Intel Xeon 6975P-C).", "r²SCAN single point with band energies (14 atoms, 135 k-points, bands at 133 k-points): 14 s on 16 vCPUs (AMD EPYC).", "Together these used 12 vCPU-minutes."]}}